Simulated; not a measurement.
{"material": "amorphous In₈₂Ga₉Si₉ oxide", "family": "amorphous oxide semiconductors", "design": {"base": "In", "second": "Si", "second_percent": 9, "third": "Ga", "third_percent": 9, "fourth": null, "fourth_percent": 0}, "nominal_atomic_percent": {"Ga": 3.54, "In": 32.22, "O": 60.71, "Si": 3.54}, "method": "One cell of this glass, which learned potentials quenched from the melt and DFT then relaxed. One cell's values scatter about the glass's. Springs kept the hot anions from pairing. So fast a quench leaves more disorder than a real glass has, and the composition may really crystallise or unmix. VASP then calculated the cells in r²SCAN+rVV10 at one k-point, without spin. A cell counts as relaxed if no force is over 0.15 eV/Å. A learned potential proposes how the ions follow a strain or a field, and directions in which it slides are pinned. That can leave one cell's modulus a fifth too high. The moduli are Voigt's averages, an upper bound. Neighbours are counted within 1.32 times the cation's usual distance to its three nearest anions, and their means are over the cations. The mean bond length averages each kind of bond's median. The formation energy is from the elements' crystals and molecules, whose runs had their own cutoff and k-meshes, with no correction. The electrons' responses are plain r²SCAN's. ε∞ is from our DFT code, by perturbation theory on a 3×3×3 mesh, with the cells as VASP had relaxed them. The ions' part of κ is VASP's, with Born charges from a finite field at one k-point. The spectrum is VASP's, of independent electrons on a 3×3×3 mesh, with the empty bands raised by HSE06's shift. Tauc's line is fitted where α is 30,000 to 200,000 per cm, and no gap is given where it ends well below the cells' lowest transitions. The index is at 633 nm, from our DFT code's ε∞, with that spectrum's dispersion.", "check_against_measurements": {"summary": "Against measurements on dense films and bulk glasses of oxides and oxynitrides, this method's mean error, and its root-mean-square error in a change, were: density 1% low and 5% (45 cases); Young's modulus 18% low and 21% (29 cases); index 1% high and 3% (34 cases); dielectric constant κ 3% low and 37% (76 cases); Tauc gap 13% low and 23% (31 cases, and 1 with no value). Over amorphous materials of all sorts, they were 1% high and 2% for 50 bond lengths, and 1% high and 13% for 53 coordination numbers. No formation energy or thermal conductivity was compared. Those cases had ε∞ from VASP's finite field at one k-point, so the index and κ with our DFT code's ε∞ haven't been compared with measurements.", "properties": {"density": {"bar": "met", "least_change_taken_as_resolved": "12%"}, "Young's modulus": {"bar": "missed, with an error in a change of 21% (23% among films), against a bar of 11% and 64% for predicting no change", "least_change_taken_as_resolved": "26%"}, "refractive index": {"bar": "missed, with an error in a change of 4.1% among films, against a bar of 3.5% and 19% for predicting no change", "least_change_taken_as_resolved": "7%"}, "dielectric constant κ": {"bar": "missed, with an error in a change of 37% (45% among films), against a bar of 15% and 90% for predicting no change", "least_change_taken_as_resolved": "57%"}, "mean bond length": {"bar": "missed, with an error in a change of 2.7% among films, against a bar of 2% and 22% for predicting no change", "least_change_taken_as_resolved": "4%"}, "mean coordination number": {"bar": "missed, with an error in a change of 13% (15% among films), against a bar of 10% and 69% for predicting no change", "least_change_taken_as_resolved": "17%"}}}, "atoms_in_the_cell": {"Ga": 3, "In": 31, "O": 59, "Si": 4}, "density_g_per_cm3": 6.101, "youngs_modulus_gpa": 91.858, "mean_coordination": 5.158, "mean_bond_length_angstrom": 2.076, "formation_energy_ev_per_atom": -1.932, "static_dielectric_constant": 13.322, "refractive_index": 2.064, "bulk_modulus_gpa": 93.103, "shear_modulus_gpa": 34.389, "electronic_dielectric_constant": 4.035, "hse06_gap_between_levels_at_gamma_ev": 2.312, "failures": [], "structure_from_the_learned_potential": {"cubic_cell_side_angstrom": 10.979, "positions_angstrom": {"Ga": [[3.703, 6.415, 4.484], [6.13, 7.63, 4.898], [3.313, 0.854, 8.663]], "In": [[7.68, 6.516, 10.532], [1.132, 6.401, 0.844], [8.961, 3.308, 5.12], [5.351, 9.628, 10.176], [4.432, 3.33, 3.431], [9.203, 6.605, 2.811], [0.419, 0.796, 10.494], [10.695, 8.324, 8.992], [0.912, 3.333, 3.063], [2.46, 9.489, 1.479], [1.818, 5.542, 8.406], [7.779, 9.77, 3.749], [4.107, 6.439, 10.59], [5.549, 1.025, 1.418], [9.579, 9.275, 0.961], [9.028, 0.514, 6.539], [2.773, 3.051, 0.421], [9.41, 3.811, 8.29], [5.463, 6.311, 7.714], [0.406, 0.194, 4.036], [7.649, 8.945, 7.72], [8.996, 6.706, 5.993], [8.162, 1.124, 9.857], [3.682, 8.825, 7.396], [10.157, 3.791, 0.248], [8.94, 1.261, 2.225], [3.498, 0.373, 4.526], [1.146, 2.788, 6.558], [6.025, 0.842, 6.568], [5.671, 3.315, 9.301], [5.673, 8.274, 2.092]], "O": [[5.768, 7.666, 0.107], [2.01, 6.417, 3.942], [0.76, 9.9, 0.413], [7.739, 0.04, 8.141], [10.172, 2.103, 3.682], [3.58, 6.818, 8.551], [1.305, 6.319, 6.536], [7.799, 8.607, 1.903], [10.96, 4.93, 1.812], [1.613, 9.065, 7.354], [8.417, 3.108, 1.287], [4.906, 1.628, 8.215], [10.539, 7.58, 1.597], [5.917, 5.461, 9.681], [7.612, 1.788, 5.612], [10.487, 6.599, 4.553], [9.755, 10.36, 3.05], [0.862, 6.891, 9.773], [8.457, 4.587, 3.553], [4.65, 2.291, 5.48], [5.722, 9.209, 3.963], [6.954, 7.131, 6.559], [7.588, 2.842, 8.879], [2.922, 7.463, 1.083], [10.019, 2.253, 9.773], [4.366, 10.533, 6.208], [2.336, 1.524, 10.05], [4.828, 2.68, 0.135], [0.652, 4.279, 4.946], [2.938, 3.644, 7.221], [0.523, 3.982, 8.247], [5.751, 8.54, 8.416], [6.198, 3.527, 2.505], [2.59, 4.977, 10.538], [4.093, 1.37, 2.819], [1.765, 1.731, 4.648], [10.853, 10.493, 8.666], [9.52, 8.175, 7.319], [4.417, 7.373, 5.937], [9.218, 5.181, 9.95], [10.888, 10.622, 6.016], [5.215, 6.653, 3.456], [6.489, 0.258, 10.722], [7.638, 10.047, 5.822], [2.12, 10.125, 3.443], [10.076, 2.3, 6.685], [8.756, 8.33, 10.028], [7.672, 5.679, 1.478], [3.599, 10.073, 9.143], [4.503, 9.939, 1.195], [0.705, 2.382, 1.079], [5.452, 4.253, 7.268], [7.107, 0.573, 2.742], [1.878, 0.802, 7.392], [4.072, 4.66, 5.033], [2.79, 3.924, 2.339], [8.761, 4.779, 6.569], [9.375, 0.296, 0.395], [7.985, 7.532, 4.295]], "Si": [[0.909, 5.925, 5.048], [0.874, 10.481, 7.345], [7.59, 4.212, 2.211], [4.272, 3.651, 6.331]]}}, "structure_relaxed_by_dft": {"cubic_cell_side_angstrom": 10.951, "positions_angstrom": {"Ga": [[3.716, 6.407, 4.497], [6.147, 7.655, 4.92], [3.295, 0.829, 8.645]], "In": [[7.645, 6.522, 10.518], [1.143, 6.382, 0.88], [8.901, 3.262, 5.118], [5.366, 9.602, 10.157], [4.392, 3.311, 3.438], [9.221, 6.538, 2.823], [0.386, 0.805, 10.444], [10.733, 8.362, 9.021], [0.908, 3.314, 3.071], [2.445, 9.482, 1.374], [1.817, 5.537, 8.394], [7.756, 9.772, 3.731], [4.109, 6.397, 10.581], [5.549, 1.043, 1.408], [9.512, 9.251, 0.949], [9.012, 0.471, 6.526], [2.758, 3.026, 0.427], [9.374, 3.813, 8.262], [5.461, 6.297, 7.704], [0.418, 0.19, 3.991], [7.685, 8.891, 7.78], [9.002, 6.709, 5.98], [8.145, 1.138, 9.81], [3.646, 8.777, 7.416], [10.122, 3.816, 0.255], [8.937, 1.279, 2.198], [3.515, 0.324, 4.479], [1.143, 2.782, 6.535], [6.0, 0.791, 6.576], [5.648, 3.301, 9.265], [5.62, 8.259, 2.102]], "O": [[5.754, 7.636, 0.118], [2.033, 6.416, 3.884], [0.734, 9.808, 0.265], [7.683, 0.032, 8.118], [10.14, 2.103, 3.688], [3.574, 6.802, 8.555], [1.442, 6.331, 6.489], [7.722, 8.651, 1.872], [10.904, 4.932, 1.852], [1.561, 9.044, 7.458], [8.371, 3.111, 1.264], [4.887, 1.608, 8.199], [10.49, 7.562, 1.574], [5.899, 5.433, 9.667], [7.574, 1.729, 5.593], [10.502, 6.59, 4.552], [9.736, 10.335, 3.007], [0.849, 6.856, 9.779], [8.41, 4.544, 3.554], [4.65, 2.267, 5.467], [5.686, 9.23, 3.97], [6.978, 7.102, 6.571], [7.556, 2.833, 8.808], [2.931, 7.448, 1.084], [9.991, 2.29, 9.75], [4.307, 10.484, 6.217], [2.317, 1.492, 10.047], [4.802, 2.655, 0.113], [0.707, 4.279, 4.941], [2.944, 3.599, 7.242], [0.501, 4.011, 8.182], [5.747, 8.511, 8.403], [6.13, 3.546, 2.458], [2.573, 4.95, 10.522], [4.071, 1.365, 2.79], [1.784, 1.712, 4.623], [10.726, 10.546, 8.592], [9.558, 8.129, 7.34], [4.423, 7.37, 5.951], [9.157, 5.183, 9.924], [10.882, 10.573, 5.955], [5.237, 6.648, 3.473], [6.493, 0.269, 10.695], [7.645, 9.952, 5.822], [2.117, 10.097, 3.349], [10.046, 2.27, 6.67], [8.703, 8.337, 9.971], [7.66, 5.685, 1.488], [3.587, 10.025, 9.157], [4.489, 9.932, 1.176], [0.671, 2.358, 1.099], [5.451, 4.244, 7.246], [7.097, 0.622, 2.75], [1.861, 0.802, 7.374], [4.04, 4.638, 5.036], [2.769, 3.924, 2.326], [8.764, 4.77, 6.526], [9.352, 0.302, 0.376], [7.995, 7.523, 4.265]], "Si": [[0.962, 5.922, 5.024], [0.838, 10.472, 7.321], [7.544, 4.21, 2.199], [4.266, 3.621, 6.328]]}}, "run_times": ["r²SCAN response to a field in our DFT code, 4 runs (97 to 102 atoms): 26 to 32 s each on one H100."]}